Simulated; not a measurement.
{"formula": "HfTiNb4", "space_group": "P-1", "property": "Bader charges", "method": {"name": "r²SCAN, with Bader's analysis of the density", "program": "our DFT code", "known_error": "In our tests on over 100 crystals, our DFT code's and VASP's mean charges of an element differed by 0.01 e in the median, and by about 0.3 e at most, in perchlorates, where our DFT code's match a calculation with all the electrons."}, "notes": ["A Bader charge is not an oxidation state: in a salt it's usually smaller, and in an alloy it also counts how the atoms share the space.", "Our own script averages the atoms' charges, and gives any maximum of the density on a bond between two like atoms of a non-metal or metalloid to those atoms.", "Electrons between the atoms, as in an electride, count as an atom's unless the density has a maximum there.", "The values leave out spin–orbit coupling."], "values": {"mean_charges_e": {"Hf": 0.63, "Ti": 0.85, "Nb": -0.37}, "mean_basin_volumes_Å3": {"Hf": 17.6, "Ti": 13.1, "Nb": 20.2}}, "structure": {"cell": {"a": 3.351, "b": 5.527, "c": 6.714, "alpha": 68.33, "beta": 88.18, "gamma": 75.13}, "sites": [["Hf", "1a", 0, 0, 0], ["Ti", "1b", 0, 0, 0.5], ["Nb", "2i", 0.3336, 0.3507, 0.6522], ["Nb", "2i", 0.3347, 0.3504, 0.1635]], "relaxed_in": "r²SCAN", "starting_structure": "a calculated one from the Alexandria database"}, "ground_state": {"method": "r²SCAN", "program": "our DFT code", "energy_above_hull_meV_per_atom": 65, "magnetic_order": "none"}, "run_times": {"this_property": ["Our DFT code, r²SCAN single point with Bader charges (6 atoms, 945 k-points): 20 s on 16 vCPUs (Intel Xeon)."]}}